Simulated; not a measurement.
{"formula": "SrSO4", "space_group": "Cmcm", "property": "Bader charges", "method": {"name": "r²SCAN, with Bader's analysis of the density", "program": "our DFT code", "known_error": "In our tests on over 100 crystals, our DFT code's and VASP's mean charges of an element differed by 0.01 e in the median, and by about 0.3 e at most, in perchlorates, where our DFT code's match a calculation with all the electrons."}, "notes": ["A Bader charge is not an oxidation state: in a salt it's usually smaller, and in an alloy it also counts how the atoms share the space.", "Our own script averages the atoms' charges, and gives any maximum of the density on a bond between two like atoms of a non-metal or metalloid to those atoms.", "The remaining notes are on the crystal's structure and ground state.", "The gap in r²SCAN is typically 20 to 30% too narrow, by our tests."], "values": {"mean_charges_e": {"Sr": 1.72, "S": 4.09, "O": -1.45}, "mean_basin_volumes_Å3": {"Sr": 16.9, "S": 3.5, "O": 16.7}}, "structure": {"cell": {"a": 7.275, "b": 6.503, "c": 7.376}, "sites": [["Sr", "4c", 0, 0.1598, 0.25], ["S", "4c", 0, 0.6606, 0.25], ["O", "8f", 0, 0.2037, 0.5887], ["O", "8g", 0.1643, 0.5262, 0.25]], "relaxed_in": "r²SCAN", "starting_structure": "a calculated one from the Alexandria database"}, "ground_state": {"method": "r²SCAN", "program": "our DFT code", "energy_above_hull_meV_per_atom": 9, "magnetic_order": "none"}, "notes_on_the_results": {"notes": ["The remaining notes are on the crystal's structure and ground state.", "The crystal lies 9 meV per atom above another structure of this formula, one built by analogy with a form of SrSeO₄, in space group P2_1/c.", "Another structure of this formula, a measured one (COD 9004483) in space group Pnma, lies 7 meV per atom below the crystal."]}, "run_times": {"this_property": ["Our DFT code, r²SCAN single point with Bader charges (12 atoms, 216 k-points): 19 s on 4 vCPUs (AMD EPYC)."]}}